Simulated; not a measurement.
{"formula": "CaCu8Zn4", "space_group": "I4/mmm", "property": "Bader charges", "method": {"name": "r²SCAN, with Bader's analysis of the density", "program": "our DFT code", "known_error": "In our tests on over 100 crystals, our DFT code's and VASP's mean charges of an element differed by 0.01 e in the median, and by about 0.3 e at most, in perchlorates, where our DFT code's match a calculation with all the electrons."}, "notes": ["Sites are numbered by element in the order of the structure's list, and are given only where an element's atoms differ by 0.05 e or more.", "A Bader charge is not an oxidation state: in a salt it's usually smaller, and in an alloy it also counts how the atoms share the space.", "Our own script averages the atoms' charges, and gives any maximum of the density on a bond between two like atoms of a non-metal or metalloid to those atoms.", "Electrons between the atoms, as in an electride, count as an atom's unless the density has a maximum there."], "structure": {"cell": {"a": 8.537, "c": 4.872}, "sites": [["Ca", "2a", 0, 0, 0], ["Cu", "8i", 0.3573, 0, 0], ["Cu", "8j", 0.2729, 0.5, 0], ["Zn", "8f", 0.25, 0.25, 0.25]], "relaxed_in": "r²SCAN", "starting_structure": "a calculated one from the Alexandria database"}, "values": {"mean_charges_e": {"Ca": 1.4, "Cu": -0.18, "Zn": 0.0}, "charges_of_unlike_sites_e": {"Cu1": -0.1, "Cu2": -0.25}, "mean_basin_volumes_Å3": {"Ca": 12.9, "Cu": 14.0, "Zn": 13.1}}, "ground_state": {"method": "r²SCAN", "program": "our DFT code", "energy_above_hull_meV_per_atom": 45, "magnetic_order": "none"}, "run_times": {"this_property": ["Our DFT code, r²SCAN single point with Bader charges (13 atoms, 500 k-points): 62 s on 4 vCPUs (Intel Xeon)."]}}